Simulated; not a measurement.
{"capacitor": "A film of polar (Pca2₁) ZrO₂ (001), 8 cation planes thick, at the polar bulk's lattice, between N-ended WN(0001) electrodes", "model": "It's a periodic stack at 0 K, which starts as one domain with abrupt, coherent interfaces, though the search may move their outermost anions. One slab of the electrode joins the film's top to the next image's bottom, which shorts the capacitor. The cell's area is 26.7 Å², each plane has 2 of the film's cations, and the electrodes are strained onto it. Unless a change is named, the film starts stoichiometric, with each face ending in half of a plane of O, one for each outermost cation. Polarisation is counted from the cubic fluorite's, with every O kept between its two planes of cations.", "method": "Plane-wave PAW DFT in VASP 6.6.1 at 520 eV, with 6 irreducible k-points, Gaussian smearing of 0.15 eV and no spin. For each face the learned potential PET-MAD proposed structures, from a basin-hopping search of the registry and the outermost atoms' places, at one orientation of the electrode. Where it found several low ones, they were ranked by three DFT steps each, in a film of 6 cation planes whose middle was held as in the bulk. The whole stack's atoms and its third cell vector were then relaxed in r²SCAN+rVV10, with PET-MAD proposing the steps. Every other method is a single point on that structure. A barrier is the distance from the Fermi level to the film's band edge, extrapolated to its outermost cations along the straight line of the electrostatic potential at its middle's atoms, whose slope is the field. In a polar (001) fluorite that line is fitted with a tail from each face, which falls to 31% a plane, so its field is the one that the middle would have without the faces' distortions. r²SCAN+rVV10's edges are those of a crystal that repeats the film's middle, on a Γ-centred mesh and without spin–orbit coupling. Each other method's edges are those, moved by its difference from r²SCAN+rVV10 in the bulk. r²SCAN+rVV10, PBEsol, LDA and RPBE, whose gaps are too small, are each self-consistent in the whole stack, as is TASK, whose gap is wider. The values with HSE06's edges keep r²SCAN+rVV10's potential and Fermi level in the stack. The polarisation is the Berry phase of the crystal that repeats the middle, and the displacement field adds the electrons' response to the film's field, by PBEsol's optical permittivity. A layer's offset is null where it lacks a fifth or more of the bulk's anions. A contact is a pair within 1.2 times the sum of its covalent radii, and isn't a bond where anions lie between two metals.", "known_errors": "These ideal interfaces miss our marks against measured ones, which are rough, oxidised and full of defects. Our 52 barriers with HSE06's edges are a mean of 0.6 eV (28%) off, counting three that we couldn't calculate as wholly wrong, and their changes between electrodes 0.47 eV (94%), with 71% of signs right. In GaN the Fermi level always came out too near the valence band, by up to 1.2 eV. In our own tests, HSE06 in the whole stack differed from its edges alone by a mean of 0.15 eV, and by up to 0.7 (25%). An electrode twice as thick moved two stacks' barriers by up to 0.07 eV (3%), and Quantum ESPRESSO matched VASP's PBEsol barriers to a mean of 0.01 eV (under 1%). The barriers' changes on switching also miss our mark. Eight are a mean of 0.7 eV (130%) from measured ones, which is worse than guessing no change. SrRuO₃'s screening length on BaTiO₃ is 2.1 and 3.4 times two measured ones. An electrode twice as thick moved two stacks' changes by 0.05 eV (14 and 10%). Faces of nearly the same energy can have very different barriers, and the search can miss a lower one. Between HfO₂, Hf₀.₅Zr₀.₅O₂ and ZrO₂ on one electrode, beyond the usual shift between those films, 30% of the barriers differed by over 0.25 eV (14% of their mean), and the worst by 2.5 eV, which can reverse the change on switching. So such a difference may come from the face that was found, and not from the film or electrode.", "numerical_checks": "The relaxation took 7 DFT points, and left a largest force of 0.048 eV/Å. With the faces' tails fitted, r²SCAN+rVV10's voltage across the film, as the top's barrier less the bottom's, is 2.09 V, where a plain line gives 1.64. A single point with spin ended with no moment over 0.05 µB. A finer k-mesh moves PBEsol's barriers by up to 0.022 eV (0.6% of its gap), and the voltage across the film from 1.972 to 1.963 V (by 0%).", "doubts": ["The electrode is strained by up to 6.8%."], "the_film's_bulk": {"lattice": "stress-free", "atoms_in_its_cell": 12, "that_cell's_r²SCAN+rVV10_edges_A": [5.269, 5.059, 5.081], "angles_deg": [90.0, 90.0, 90.0], "gaps_eV": {"r²SCAN+rVV10": 4.39, "PBEsol": 3.83, "LDA": 3.79, "RPBE": 3.93, "TASK": 5.1, "HSE06": 5.53}, "the_polar_phase's_r²SCAN+rVV10_polarisation_across_the_film_uC_per_cm2": 54.3, "its_PBEsol_optical_permittivity": 5.43}, "the_electrodes": {"crystal": "NiAs-type WN", "face": "N-ended WN(0001)", "r²SCAN+rVV10_bulk_a_b_c_A": [2.826, 2.826, 5.783], "principal_strains_to_fit_the_film_percent": [3.3, -6.8], "atomic_planes": 7, "atoms_in_its_first_plane": {"N": 4}}, "on_switching": {"about": "The downward state is the upward one inverted. Each polarity has its own lowest interfaces, so these include any change in their bonding or registry, which a real electrode may not follow. The effective screening length is ε₀ times the barrier's change over the displacement field's, and is negative where that bonding outweighs the imperfect screening.", "either_electrode": {"electron_barrier_with_the_polarisation_pointing_away_less_towards_it_eV": {"r²SCAN+rVV10": -2.09, "PBEsol": -1.97, "LDA": -1.96, "RPBE": -2.01, "TASK": -2.26, "the_methods_agree_in_sign": "yes", "PBEsol_on_a_finer_k-mesh": -1.96}, "r²SCAN+rVV10_effective_screening_length_A": -0.112}}, "polarised_upwards": {"outcome": "It stays polar, with 141% of the bulk's polarisation across its middle.", "between_the_outermost_cation_planes_A": 17.49, "barriers_at_the_bottom_and_top_eV": {"HSE06's edges on r²SCAN+rVV10's line-up": {"for_electrons": [1.58, 3.67], "for_holes": [4.0, 1.91]}, "r²SCAN+rVV10": {"for_electrons": [1.17, 3.26], "for_holes": [3.27, 1.18]}, "PBEsol": {"for_electrons": [0.91, 2.89], "for_holes": [2.96, 0.99]}, "LDA": {"for_electrons": [0.9, 2.86], "for_holes": [2.94, 0.98]}, "RPBE": {"for_electrons": [0.94, 2.95], "for_holes": [3.04, 1.03]}, "TASK": {"for_electrons": [1.5, 3.76], "for_holes": [3.65, 1.39]}, "PBEsol_on_a_finer_k-mesh": {"for_electrons": [0.94, 2.9], "for_holes": [2.94, 0.98]}}, "upward_field_in_the_film_MV_per_cm": {"r²SCAN+rVV10": 11.9, "PBEsol": 11.3, "LDA": 11.2, "RPBE": 11.5, "TASK": 12.9}, "r²SCAN+rVV10_in_the_middle": {"upward_polarisation_of_its_structure_at_no_field_uC_per_cm2": 76.8, "upward_displacement_field_uC_per_cm2": 82.6, "strain_across_the_film_percent": -1.0}, "r²SCAN+rVV10_cation_planes_from_the_bottom": {"height_A": [0.0, 2.52, 5.06, 7.58, 10.1, 12.61, 15.07, 17.49], "cations'_offset_above_their_layer's_anions_A": [null, 0.4, 0.4, 0.4, 0.4, 0.42, 0.42, null], "that_offset_in_the_bulk_A": [0.29, 0.29, 0.29, 0.29, 0.29, 0.29, 0.29, 0.29], "states_at_the_Fermi_level_per_eV_and_cation": [0.0044, 0.00017, 1.1e-05, 1.4e-06, 9.5e-06, 0.00013, 0.0012, 0.025], "nearest_phase_of_each_pair_of_neighbouring_layers": ["polar upwards", "polar upwards", "polar upwards", "polar upwards", "polar upwards", "polar upwards, but distorted", "polar upwards, but distorted"], "cations'_mean_Bader_charge_e": [2.65, 2.67, 2.67, 2.67, 2.68, 2.68, 2.68, 2.6]}, "r²SCAN+rVV10_interfaces": {"bottom": {"outermost_cations_to_the_electrode's_first_plane_A": 3.81, "that_plane's_buckling_A": 0.24, "outermost_non-metals'_heights_beyond_those_cations_A": {"O": [1.3, 1.31]}, "contacts_from_the_film_to_the_electrode": [{"pair": "O–W", "per_nm2": 7.5, "shortest_and_mean_A": [2.0, 2.0]}, {"pair": "Zr–W", "per_nm2": 11.3, "shortest_and_mean_A": [3.22, 3.69]}], "Bader_charge_of_the_electrode's_nearer_half_e_per_nm2": 2.67, "outermost_non-metals'_mean_Bader_charges_e": {"O": -1.23}, "search": "PET-MAD relaxed 192 structures, and DFT tried 2. In J/m² over the chosen one they had 0.17, 0.00 in r²SCAN+rVV10, roughly, and -0.20, 0.00 on PET-MAD."}, "top": {"outermost_cations_to_the_electrode's_first_plane_A": 2.14, "that_plane's_buckling_A": 1.38, "outermost_non-metals'_heights_beyond_those_cations_A": {"O": [-0.07, 0.15]}, "contacts_from_the_film_to_the_electrode": [{"pair": "O–W", "per_nm2": 3.8, "shortest_and_mean_A": [2.07, 2.07]}, {"pair": "Zr–N", "per_nm2": 15.0, "shortest_and_mean_A": [2.22, 2.29]}, {"pair": "Zr–W", "per_nm2": 26.3, "shortest_and_mean_A": [3.17, 3.56]}], "the_film_is_reconstructed_here": "Its atoms under the outermost cations lie up to 0.6 Å from the bulk's sites.", "Bader_charge_of_the_electrode's_nearer_half_e_per_nm2": -3.82, "outermost_non-metals'_mean_Bader_charges_e": {"O": -1.26}, "search": "Of 192 structures relaxed on PET-MAD, no other was distinct and low enough to try in DFT."}}, "r²SCAN+rVV10_structure": {"formula": "O32Zr16N16W12", "cell_A": [[0.0, 5.059, 0.0], [-5.269, 0.0, 0.0], [2.674, 1.408, 31.953]], "atoms_x_y_z_A": "N -2.78 0.24 -6.60; N -0.14 0.30 -6.56; N -1.47 2.75 -6.38; N -4.08 2.76 -6.37; W -2.78 3.82 -5.02; W -1.53 1.07 -5.02; W -4.03 1.06 -5.01; N -4.19 4.51 -3.88; N -2.78 2.08 -3.88; N -1.38 4.53 -3.85; N -0.14 1.89 -3.64; W -0.16 3.51 -2.86; O -1.42 3.60 -1.31; O -4.20 3.82 -1.30; Zr -2.79 2.68 -0.07; Zr -0.17 4.85 0.07; O -1.94 0.88 0.44; O -4.56 1.57 0.50; O -3.88 3.95 1.23; O -1.28 3.52 1.24; Zr -5.08 2.52 2.51; Zr -2.47 4.91 2.54; O -0.64 0.76 3.02; O -3.29 1.60 3.07; O -4.00 3.94 3.74; O -1.36 3.49 3.75; Zr -2.80 2.54 5.06; Zr -0.16 4.87 5.06; O -1.98 0.76 5.55; O -4.62 1.60 5.56; O -3.90 3.94 6.28; O -1.26 3.49 6.28; Zr -2.46 4.88 7.58; Zr -5.10 2.54 7.58; O -3.27 1.61 8.07; O -0.64 0.75 8.08; O -4.00 3.94 8.80; O -1.36 3.48 8.81; Zr -2.80 2.53 10.10; Zr -0.17 4.88 10.10; O -2.00 0.73 10.56; O -4.63 1.61 10.57; O -3.91 3.94 11.32; O -1.27 3.47 11.34; Zr -2.46 4.88 12.60; Zr -5.08 2.53 12.62; O -0.59 0.69 13.00; O -3.23 1.65 13.02; O -3.97 3.96 13.83; O -1.35 3.47 13.87; Zr -0.19 4.93 15.03; Zr -2.82 2.52 15.10; O -4.75 1.76 15.31; O -2.07 0.66 15.34; O -3.97 4.05 16.31; O -1.32 3.50 16.48; O -3.18 1.79 17.41; Zr -2.53 4.99 17.47; Zr -5.01 2.61 17.50; O -0.53 0.71 17.63; N -4.11 4.10 18.89; N -1.76 4.55 19.50; W -0.07 0.25 19.60; N -0.12 2.13 19.84; N -2.82 1.98 20.26; W -4.12 3.29 20.97; W -1.45 3.21 20.99; W -2.67 0.39 21.35; N -0.10 3.46 22.55; N -2.77 3.58 22.57; N -1.43 0.97 22.83; N -4.01 0.96 22.86; W -0.10 5.02 24.01; W -4.03 2.68 24.04; W -1.44 2.69 24.05; W -2.74 5.02 24.24"}}, "notes_on_the_results": {"doubts": ["In this stack, the bottom electrode's plane 2, counted from the film, rearranged, with atoms 0.9 Å (rms) from its crystal's sites.", "In this stack, the top electrode's planes 1 and 2, counted from the film, rearranged, with atoms up to 0.7 Å (rms) from its crystal's sites."]}, "run_times": ["r²SCAN+rVV10 relaxation of the film's bulk crystal in VASP (12 atoms): 608 s on 32 vCPUs (AMD EPYC).", "r²SCAN+rVV10, PBEsol, LDA, RPBE, TASK band edges of the film's bulk crystal in VASP (12 atoms): 92 s on 32 vCPUs (AMD EPYC).", "HSE06 band edges of the film's bulk crystal in VASP (12 atoms): 2,387 s on 32 vCPUs (AMD EPYC).", "r²SCAN+rVV10 Berry phases and PBEsol optical permittivity of the film's bulk crystal in VASP (12 atoms): 736 s on 32 vCPUs (AMD EPYC).", "r²SCAN+rVV10 relaxation of an electrode's bulk crystal in VASP (4 atoms): 289 s on 16 vCPUs (Intel Xeon).", "search for an interface's structure with the learned potential PET-MAD, 2 runs (52 atoms): 454 to 583 s each on 32 vCPUs (AMD EPYC).", "first relaxation of a capacitor with the learned potential PET-MAD, 3 runs (64 to 76 atoms): 19 to 22 s each on 8 vCPUs (AMD EPYC).", "r²SCAN+rVV10 relaxation of a capacitor in VASP, with steps from PET-MAD, 3 runs (64 to 76 atoms): 979 to 1,879 s each on 32 vCPUs (AMD EPYC, Intel Xeon).", "r²SCAN+rVV10 single point of a capacitor in VASP, with Bader charges by critic2 (76 atoms): 476 s on 32 vCPUs (AMD EPYC).", "PBEsol, LDA, RPBE single points of a capacitor in VASP (76 atoms): 300 s on 32 vCPUs (AMD EPYC).", "PBEsol single point of a capacitor in VASP (76 atoms): 352 s on 32 vCPUs (AMD EPYC).", "r²SCAN+rVV10 single point of a capacitor with spin in VASP (76 atoms): 643 s on 32 vCPUs (AMD EPYC).", "TASK single point of a capacitor in VASP (76 atoms): 589 s on 32 vCPUs (AMD EPYC).", "r²SCAN+rVV10 band edges and Berry phase of a crystal that repeats the film's middle in VASP (12 atoms): 107 s on 32 vCPUs (AMD EPYC)."]}